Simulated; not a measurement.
{"formula": "AlTaO4", "space_group": "C2/m", "property": "point defect", "of": {"defect": "interstitial Ta"}, "method": {"name": "r²SCAN supercell at one k-point, searched from several starting structures in PBEsol, relaxed in VASP, given its energies by single points in our DFT code, corrected for its size, and set against HSE06's band edges", "program": "VASP 6.6.1 for the supercells' structures, with our DFT code for their energies, our DFT code for the band edges and the permittivity, and pydefect 0.10.1 for the correction", "known_error": "This sort of defect wasn't checked systematically, but donors' levels deeper than 0.1 eV were 0.4 eV from measured ones on average, and anion vacancies' 0.6 eV; formation energies were 0.5 eV off for Schottky and Frenkel pairs, nearly all in halides, and a like calculation of neutral oxygen vacancies was 0.8 eV off. All those tests but the oxygen vacancies' had VASP's energies for the supercells, and not our DFT code's. The cells weren't relaxed again in our DFT code, which would usually change the energies only slightly. A capture's relaxation and emission peak are more sensitive to that."}, "notes": ["Charges from +5 to −1 were calculated, in a supercell of 96 atoms whose images lie 9.9 Å apart. There, at one mean-value k-point, away from Γ, VASP relaxed 15 defect structures with PBEsol, and then, with r²SCAN, the best at each charge that the defect held. A relaxation stops, often at its first step in the second functional, once it is predicted to gain under 4 meV more in the first or 8 meV in the second, and that gain is counted. One that runs out of steps may have up to 50 meV left. The size correction (after Kumagai and Oba) uses a static permittivity of 9.0 to 13.3 by axis.", "The remaining notes are on the crystal's structure and ground state.", "A real form can lie above another if it is made at high pressure or temperature. DFT can also misrank two forms, as r²SCAN puts rutile above anatase, and hcp Co above bcc.", "In a wide-gap oxide of Ti, V, Nb, Ta, Mo or W, the gap in r²SCAN is typically 0 to 15% below the measured edge of absorption, by our tests."], "caution": "Some of these results are doubtful; see the notes after them.", "values": {"host_band_gap_eV": 5.74, "stable_charges": [5, 4, 3, 2, 1, 0, -1], "transition_levels": [{"charges": "+5/+4", "above_valence_band_eV": 2.38, "below_conduction_band_eV": 3.37}, {"charges": "+4/+3", "above_valence_band_eV": 2.98, "below_conduction_band_eV": 2.77}, {"charges": "+3/+2", "above_valence_band_eV": 3.84, "below_conduction_band_eV": 1.9}, {"charges": "+2/+1", "above_valence_band_eV": 3.89, "below_conduction_band_eV": 1.85}, {"charges": "+1/0", "above_valence_band_eV": 4.63, "below_conduction_band_eV": 1.12}, {"charges": "0/-1", "above_valence_band_eV": 5.07, "below_conduction_band_eV": 0.67}], "formation_energy_with_fermi_level_at_valence_band_top_eV": {"+5": -13.08, "+4": -10.7, "+3": -7.73, "+2": -3.88, "+1": 0.01, "0": 4.64, "-1": 9.71}, "formation_energy_with_fermi_level_in_mid_gap_eV": 0.78, "growth_for_these_energies": {"favours_the_defect": "most", "chemical_potentials_from_elements_at_0_K_eV": {"Ta": -0.1}, "in_equilibrium_with": ["solid Al₂O₃ from the Materials Project", "solid Al₂Ta₆O₁₁ from our own calculations"]}, "opposite_growth": {"chemical_potentials_from_elements_at_0_K_eV": {"Ta": -8.19}, "in_equilibrium_with": ["O₂ gas at 1000 K and 1 bar", "solid Al₂O₃ from the Materials Project"], "adds_to_formation_energy_eV": 8.09}, "unpaired_electrons": {"+5": 0, "+4": 1, "+3": 2, "+2": 1, "+1": 0, "0": 1, "-1": 0}, "capture_of_a_carrier": {"charge_before": 3, "captures": "hole", "zero_phonon_line_eV": 2.98, "relaxation_energy_eV": null, "mean_phonon_energy_meV": null, "huang_rhys_factor": null, "classical_barrier_to_nonradiative_capture_eV": null, "emission_peak_if_radiative_eV": null, "emission_width_at_300_K_eV": null}}, "structure": {"cell": {"a": 12.131, "b": 3.779, "c": 6.457, "beta": 107.69}, "sites": [["Al", "4i", 0.2009, 0, 0.3208], ["Ta", "4i", 0.1057, 0, 0.7334], ["O", "4i", 0.0576, 0, 0.3646], ["O", "4i", 0.1413, 0, 0.026], ["O", "4i", 0.2623, 0, 0.642], ["O", "4i", 0.3585, 0, 0.2974]], "relaxed_in": "r²SCAN", "starting_structure": "a measured one from the Crystallography Open Database"}, "ground_state": {"method": "r²SCAN", "program": "our DFT code", "energy_above_hull_meV_per_atom": 7, "magnetic_order": "none"}, "notes_on_the_results": {"notes": ["Aligned by the mean electrostatic potential, HSE06's valence-band top lies 0.76 eV below r²SCAN's, and its conduction-band bottom 0.33 eV above r²SCAN's, whose gap is 4.65 eV with the supercell's settings. These values leave out spin–orbit coupling, which hardly changes the ground state's gap. Unless it is said below, a deep level stays put while those edges move, so its depth changes by that edge's shift.", "The formation energies and levels are from single points in our DFT code with r²SCAN, at the same k-point, on the structures that VASP relaxed: the perfect cell's and the defect's at charges of +5, +4, +3, +2, +1, 0 and −1. The elements' energies are our DFT code's too, as the chemical potentials are. The structures, the spins, the orbitals that decide which states count and the relaxation that follows a capture are VASP's. So are r²SCAN's own gap and band edges above, and the energy by which the perfect crystal traps a carrier, which therefore compares only roughly with the energies here.", "At a charge of +3, with two unpaired electrons and 78% of the atoms' spin on one Ta, it has 7 O at 2.13 to 2.34 Å. At a charge of +2, with one unpaired electron and 75% of the atoms' spin on one Ta, it has 7 O at 2.18 to 2.39 Å. At a charge of +4, with one unpaired electron and 85% of the atoms' spin on one Ta, it has 7 O at 2.08 to 2.34 Å. At a charge of +1, it has 4 O at 2.11 to 2.15 Å. At a charge of +5, it has 7 O at 2.00 to 2.40 Å.", "From its element at 0 K, whatever else that would form, it costs 0.10 eV less.", "At a charge of +3 the defect can capture a hole from the valence-band top, which frees 2.98 eV. The energy that the atoms then give to phonons is too sensitive to the small forces that were left on the initial structure, so it isn't given, and nor is what follows from it. Any error in HSE06's gap passes into these energies. The hole is taken from its band's edge, though by this method it first traps itself in this crystal, by 0.71 eV, which would lower the zero-phonon line by as much.", "Where Ta has a partly filled d or f shell, its levels are less sure, since r²SCAN misplaces such a shell. At a charge of +5 the correction for the cell's size is 4.5 eV. It takes the charge as a point, and hasn't been tested here at so high a charge, so what rests on that state is less sure than usual.", "O₂ is taken as no richer than at 1000 K and 1 bar, and all else is at 0 K. With the Fermi level less than 2.68 eV above the valence-band top its energy is below zero, so it would form until it had pushed the Fermi level back.", "The size correction reaches 4.5 eV, so the energy at a charge of +5, +4 and +3 is less sure. The charge +2 is stable by only 0.03 eV, which is within this method's error, so it may not be stable at all. Its structure at a charge of 0 and −1 isn't described here, and may differ by bonds that are broken or made. Each charge's spin was chosen in PBEsol, at a k-point that splits degenerate levels, so a higher one may be the true one. Only its likeliest places were calculated, so a lower one may have been missed. Only the nearest neighbours are listed, so longer bonds may be left out. In such a compound of Ta, HSE06's gap may be too wide as well as too narrow, and the levels' depths err with it. The edges' error also passes into the formation energies of charged states, and of those with a shallow or localised carrier.", "The remaining notes are on the crystal's structure and ground state.", "The crystal lies 7 meV per atom above another structure of this formula, a measured one (COD 9004254) in space group Pbcn."]}, "run_times": {"this_property": ["Our DFT code, r²SCAN single point, 9 runs: from 5 s (12 atoms, 72 k-points) to 2.1 min (97 atoms, 1 k-point, spin-polarised, charged cell) on 4 vCPUs (Intel Xeon), summing to 7.9 min.", "Our DFT code, HSE06 single point with band energies (12 atoms, 36 k-points, bands at 7 k-points): 35 s on 16 vCPUs (AMD EPYC).", "Our DFT code, r²SCAN single point with band energies (12 atoms, 128 k-points, bands at 4 k-points): 8 s on 4 vCPUs (AMD EPYC).", "Our DFT code, r²SCAN DFPT Γ-point phonons, permittivity and Born charges with their ground state (12 atoms, 72 k-points, further k-points of its own for the field's response): 15 s on 16 vCPUs (AMD EPYC).", "pydefect, finite-size charge corrections, 21 runs: 2 to 3 s each on 4 vCPUs (AMD EPYC), summing to 61 s.", "Its runs, timed or not, include those on the perfect crystal, and any on an element, but not those behind its hull of competing phases."]}}